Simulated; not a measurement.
{"formula": "Rb3LiSe2", "space_group": "Ibam", "property": "refractive index and optical absorption", "method": {"name": "r²SCAN+rVV10 by independent particles, moved to HSE06's gap, without excitons, local fields, phonons or spin–orbit coupling", "program": "dft", "known_error": "In our tests on 54 crystals with direct gaps over 1.2 eV, it missed the refractive index measured below the gap by 3% on average, while Abbe numbers were about a quarter too high, and absorption near the edge was often only half the measured."}, "notes": ["The onsets share the error of HSE06's gap. In our tests on 150 semiconductors to which it gave 1 to 4 eV, HSE06 missed the measured gap by 0.3 eV on average, and was up to about 1 eV too narrow in ionic ones.", "The remaining notes are on the crystal's structure and ground state.", "The gap in r²SCAN+rVV10 is typically 20 to 30% too narrow, by our tests."], "values": {"refractive_index_at_long_wavelengths": 1.93, "electronic_permittivity": 3.71, "refractive_index_at_589_nm": 2.04, "refractive_index_at_589_nm_by_polarisation": {"along a": 2.09, "along b": 2.02, "along c": 2.0}, "birefringence_at_long_wavelengths": 0.056, "birefringence_at_589_nm": 0.085, "abbe_number": 9.1, "onset_of_direct_absorption_at_1_per_μm_eV": 2.79, "onset_above_band_gap_eV": 0.13, "onset_of_direct_absorption_at_10_per_μm_eV": 3.62, "direct_absorption_at_589_nm_per_μm": 0, "efficiency_of_an_ideal_solar_cell_0.5_μm_thick_by_direct_absorption_percent": 6.9}, "structure": {"cell": {"a": 8.078, "b": 14.447, "c": 6.883}, "sites": [["Rb", "4a", 0, 0, 0.25], ["Rb", "8j", 0.1962, 0.3272, 0], ["Li", "4b", 0.5, 0, 0.25], ["Se", "8j", 0.1946, 0.5987, 0]], "relaxed_in": "r²SCAN+rVV10", "starting_structure": "a calculated one from the Alexandria database"}, "ground_state": {"method": "r²SCAN+rVV10", "program": "dft", "energy_above_hull_meV_per_atom": 64, "magnetic_order": "none"}, "notes_on_the_results": {"notes": ["Every transition is moved up by 0.49 eV, which makes the least direct gap 2.75 eV, as in HSE06. The band gap in HSE06 is 2.66 eV, and without phonons nothing is absorbed between the two.", "The transition across r²SCAN+rVV10's least direct gap, at Γ, is allowed: its Kane energy 2|p|²/m is 2.50 eV, as a mean over polarisations (0.00 along a, 3.7 along b and 3.8 along c). That is summed over the 3 transitions within about 0.03 eV of the lowest. Another strong transition lies only 0.09 eV higher, and isn't counted.", "The polarisations' onsets lie close together: their spread, from where one reaches 1 per μm to where all do, is 0.07 eV.", "Up to 10 eV, the mean ε₂, smoothed by 0.1 eV, has peaks of 3.4 at 4.5 eV and 5.6 at 6.4 eV.", "Sunlight (AM1.5G) offers 4.4 mA/cm² above the band gap of 2.66 eV, of which a film 500 nm thick on a mirror, with no reflection at its front, absorbs 3.2 by direct transitions. With only the radiative loss of a perfect absorber with that gap, a film's efficiency would be 6.9%.", "Spin–orbit coupling, which is left out, narrows the band gap by 0.05 eV, and may move the onsets by as much. The Abbe number would be lower, with the edge so near to blue light."]}, "run_times": {"this_property": ["HSE06 single point with band energies (12 atoms, 32 k-points, bands at 3 k-points): 39 s on 16 vCPUs (Intel Xeon).", "r²SCAN+rVV10 single point with independent-particle optics (12 atoms, 48 k-points, 132 bands, k·p interpolation between the k-points): 89 s on 4 vCPUs (Intel Xeon).", "r²SCAN+rVV10 single point with independent-particle optics (12 atoms, 48 k-points, 1 k-point for the optics, 25 empty bands): 57 s on 4 vCPUs (Intel Xeon).", "Together these used 20 vCPU-minutes."]}}